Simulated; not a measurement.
{"formula": "BaLa2MgO5", "space_group": "Immm", "property": "electronic permittivity and Born charges", "method": {"name": "HSE06 perturbation theory, with the ions held, on the structure from r²SCAN", "program": "dft", "known_error": "In our tests of HSE06 on 19 crystals without moments, the electronic permittivity was typically 2% from the measured one, and at worst 35% too low."}, "notes": ["The indices and the reflectance, at normal incidence, hold well below the gap and above the vibrations, and the polarisability is by Clausius and Mossotti's relation. A single permittivity is a mean over directions, and the single index and the reflectance follow from the mean electronic permittivity. The principal indices are listed lowest first, and the birefringence is their spread.", "Tensors have x along a and y in the plane of a and b, and a Born tensor is that of the atom at its site's listed position, with a row for each direction of the field. An element's sites are numbered in the structure's order.", "The structure's stability wasn't tested in HSE06.", "The remaining notes are on the crystal's structure and ground state.", "The gap in r²SCAN is typically 20 to 30% too narrow, by our tests."], "caution": "Some of these results are doubtful; see the notes after them.", "values": {"electronic_permittivity": 3.97, "refractive_index": 1.99, "principal_refractive_indices": [1.99, 1.993, 1.993], "birefringence": 0.004, "reflectance_below_the_gap": 0.11, "electronic_polarisability_Å3_per_formula_unit": 16.6, "electronic_permittivity_tensor": [[3.96, 0, 0], [0, 3.97, 0], [0, 0, 3.97]], "born_charges_e": [{"site": "Ba", "mean": 2.81, "tensor": [[2.75, 0, 0], [0, 3.06, 0], [0, 0, 2.62]]}, {"site": "La", "mean": 3.88, "tensor": [[3.78, 0, 0], [0, 3.85, 0], [0, 0, 4.03]]}, {"site": "Mg", "mean": 2.06, "tensor": [[1.9, 0, 0], [0, 1.88, 0], [0, 0, 2.39]]}, {"site": "O1", "mean": -2.44, "tensor": [[-1.92, 0, 0], [0, -1.9, 0], [0, 0, -3.51]]}, {"site": "O2", "mean": -2.55, "tensor": [[-2.57, 0, 0], [0, -2.68, 0.24], [0, 0.3, -2.39]]}]}, "structure": {"cell": {"a": 3.89, "b": 6.054, "c": 11.904}, "sites": [["Ba", "2a", 0, 0, 0], ["La", "4j", 0.5, 0, 0.2959], ["Mg", "2c", 0.5, 0.5, 0], ["O", "2d", 0.5, 0, 0.5], ["O", "8l", 0, 0.241, 0.3584]], "relaxed_in": "r²SCAN", "starting_structure": "a calculated one, made by putting other elements into a structure from the Materials Project or the Crystallography Open Database and relaxing it with the learned potential PET-OMat"}, "ground_state": {"method": "r²SCAN", "program": "dft", "energy_above_hull_meV_per_atom": 20, "magnetic_order": "none"}, "notes_on_the_results": {"notes": ["Those differ slightly, which adds to the error of any difference between the runs, and can by itself fail a check.", "The field's first k-mesh was too coarse, so HSE06's response is from a finer one."]}, "run_times": {"this_property": ["HSE06 single point (9 atoms, 16 k-points): 7 s on 16 vCPUs (AMD EPYC).", "HSE06 DFPT permittivity and Born charges with their ground state (9 atoms, 16 k-points): 2.9 min on 16 vCPUs (AMD EPYC).", "HSE06 DFPT permittivity and Born charges with their ground state (9 atoms, 72 k-points, further k-points of its own for the field's response): 50 s on 16 vCPUs (AMD EPYC).", "Together these used 62 vCPU-minutes."]}}